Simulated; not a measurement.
{"formula": "Ca2Pd5Sn3", "space_group": "Cmc2_1", "property": "electric field gradients and quadrupole couplings", "method": {"name": "r²SCAN", "program": "our DFT code", "known_error": "In our tests on 74 crystals, 83 quadrupole couplings of various elements lay typically 10% from the measured ones, and within 25% four times in five, though small ones can be far off."}, "notes": ["The gradients are for atoms at rest. Vzz is the tensor's principal value of largest size. A coupling is the size of eQVzz/h, for the isotope's tabulated quadrupole moment Q (Stone, IAEA, INDC(NDS)-0833, 2021). A site's number counts its element's sites in the structure's order.", "Spin–orbit coupling is left out, which can move the gradients at and beside Sn. In our tests it moved some heavy elements' by next to nothing, and Bi's in Bi₂Se₃ by over half."], "caution": "Some of these results are doubtful; see the notes after them.", "structure": {"cell": {"a": 4.474, "b": 24.993, "c": 7.164}, "sites": [["Ca", "4a", 0, 0.019, 0], ["Ca", "4a", 0, 0.3215, 0.1102], ["Pd", "4a", 0, 0.0993, 0.613], ["Pd", "4a", 0, 0.1995, 0.9295], ["Pd", "4a", 0, 0.2212, 0.3458], ["Pd", "4a", 0, 0.3789, 0.5034], ["Pd", "4a", 0, 0.444, 0.8359], ["Sn", "4a", 0, 0.1197, 0.2423], ["Sn", "4a", 0, 0.2781, 0.6483], ["Sn", "4a", 0, 0.4505, 0.2141]], "relaxed_in": "r²SCAN", "starting_structure": "a calculated one from the Alexandria database"}, "values": {"sites": {"Ca1": {"Vzz_1e21_V_per_m2": 1.16, "asymmetry": 0.57, "Vzz_axis": "along c", "isotope": "43Ca", "quadrupole_coupling_size_MHz": 1.14, "highest_NQR_line_MHz": 0.236}, "Ca2": {"Vzz_1e21_V_per_m2": 1.16, "asymmetry": 0.34, "Vzz_axis": "at 72° to its shortest bond (to Pd)", "isotope": "43Ca", "quadrupole_coupling_size_MHz": 1.15, "highest_NQR_line_MHz": 0.243}, "Pd1": {"Vzz_1e21_V_per_m2": 2.91, "asymmetry": 0.44, "isotope": "105Pd", "quadrupole_coupling_size_MHz": 46.4, "highest_NQR_line_MHz": 13.4}, "Pd2": {"Vzz_1e21_V_per_m2": 1.51, "asymmetry": 0.13, "isotope": "105Pd", "quadrupole_coupling_size_MHz": 24.2, "highest_NQR_line_MHz": 7.23}, "Pd3": {"Vzz_1e21_V_per_m2": 2.7, "asymmetry": 0.69, "isotope": "105Pd", "quadrupole_coupling_size_MHz": 43.2, "highest_NQR_line_MHz": 12.0}, "Pd4": {"Vzz_1e21_V_per_m2": -3.7, "asymmetry": 0.09, "isotope": "105Pd", "quadrupole_coupling_size_MHz": 59.0, "highest_NQR_line_MHz": 17.7}, "Pd5": {"Vzz_1e21_V_per_m2": 2.96, "asymmetry": 0.98, "isotope": "105Pd", "quadrupole_coupling_size_MHz": 47.2, "highest_NQR_line_MHz": 12.5}, "Sn1": {"Vzz_1e21_V_per_m2": -8.88, "asymmetry": 0.15}, "Sn2": {"Vzz_1e21_V_per_m2": 9.14, "asymmetry": 0.85}, "Sn3": {"Vzz_1e21_V_per_m2": 5.16, "asymmetry": 0.21}}}, "ground_state": {"method": "r²SCAN", "program": "our DFT code", "energy_above_hull_meV_per_atom": 50, "magnetic_order": "none"}, "notes_on_the_results": {"notes": ["The gradient at Pd1, Pd2, Pd3, Pd4 and Pd5 is what is left of large parts that cancel. In our repeats of gradients over 0.3 × 10²¹ V/m² that passed our other checks, our DFT code's and VASP's sizes differed by over a quarter at 3 of 36 sites of Pd and 12 of 55 of Pt.", "At Pd1, Pd2, Pd3, Pd4, Pd5, Sn1, Sn2 and Sn3, a coarser mesh of k-points may change the gradient by up to a quarter, or by 0.04 × 10²¹ V/m² where it is small.", "Where the asymmetry is near 1, Vzz's sign and axis say little."]}, "run_times": {"this_property": ["Our DFT code, r²SCAN single point with electric field gradients, 2 runs (20 atoms): 50 s (288 k-points) and 1.8 min (480 k-points) on 16 vCPUs (Intel Xeon)."]}}